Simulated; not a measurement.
{"material": "amorphous Si₀.₇Zr₀.₃O₂ on monolayer MoS₂", "family": "amorphous insulators on monolayer channels", "design": {"channel": "MoS2", "host": "Si", "guest": "Zr", "share": 0.3, "nitrogen": 0}, "what": "one periodic stack of amorphous Si₀.₇Zr₀.₃O₂ and monolayer MoS₂, with two interfaces", "formula": "Mo12Zr12H8O84S24Si28", "method": "A stack is periodic, with one perfect trigonal prismatic sheet of 12 formula units between the two faces of a film of the insulator. The film was melted and quenched alone by the learned potential PET-MAD, with every mass set to 25 u, and four hydrogens on each face, which extra anions balance (two H₂O in an oxide). Restraints kept it within 21 Å, the anions apart, and each hydrogen on an anion near its face. That potential, with D3's dispersion, laid the sheet on the film and set the stack's height. Then r²SCAN+rVV10 relaxed its atoms for up to about eight steps at Γ, and r²SCAN at one other k-point lined up the sheet and the film's middle by the potentials at their atoms. The insulator's edges are medians over 6 cells of the glass alone, which PET-MAD quenched and r²SCAN relaxed. They are from PBE0 with 1/ε∞ of exact exchange, in one snapshot of PET-MAD's zero-point and 300 K vibrations. The sheet is cut from the 2H crystal, as r²SCAN+rVV10 relaxes that. Its edges are the free sheet's in HSE06, each moved as spin–orbit coupling moves r²SCAN's. The code is our DFT code, but for the crystal, the spin–orbit shifts and the glass's ε∞, which are VASP's.", "check_against_measurements": {"summary": "This method failed its check, against 20 barriers for holes by photoemission on MoS₂ and WS₂ of one or more layers. A change of insulator was 1.31 eV off (root mean square), where 0.5 was allowed and predicting no change gives 1.28. The values were 1.0 eV off, and the worst, one each of TiO₂ and ZnO, 2.5 eV. Three changes of channel on silica were 0.95 eV off, against 0.57. Six conduction edges by internal photoemission were from 0.4 eV too low to 1.4 eV too high. These figures are from before hydrogen was tethered to the anions in the melt. The channel's gap, which the barrier for electrons subtracts, is unchecked, as are the density, the permittivity and the bonds.", "properties": {}}, "caveats": ["The barriers rest on the dipoles of the film's faces, which the potential and the assumed amount of hydrogen set, and the standard errors leave that out. The potential feels no long-range field, and nothing keeps a film unpolarised. So a stack's barriers are for the film's middle, between faces whose own can differ by 2 eV. An insulator that is grown on a sheet may meet it quite differently, and its screening of the sheet's gap isn't included.", "A stack has a gap if r²SCAN gives it over 0.3 eV at its one k-point. The others are averaged in, and the mean is unsound if they are the majority.", "By our own rule, a cell is partly crystallised if its cations' strongest Bragg peak is over half a perfect crystal's. Glassy ones have 0.15 to 0.4 of it, and some lie between.", "The hybrid's gaps of these glasses can miss those of real films by about 2 eV either way. Silica's is 9.9 eV against a measured 8.9 (Afanas'ev and Stesmans, 2000).", "The quick quench leaves defects in some films, such as molecules of water, or silicon with under four anions."], "against_photoemission": "This very pair wasn't compared. In the check's SiO₂ on monolayer MoS₂, the insulator's conduction edge over the channel's valence edge is 1.41 eV above one group's measured value. In the check's SiO₂ on multilayer MoS₂, the insulator's conduction edge over the channel's valence edge is 0.97 eV above one group's measured value. This design may miss by another amount.", "this_stack": {"electron_barrier_ev": 2.796, "hole_barrier_ev": 3.307, "r2scan_gap_at_one_k_point_ev": 2.131}, "mean_of_all_stacks": {"electron_barrier_ev": 2.705, "hole_barrier_ev": 3.397, "percent_with_a_gap": 100.0}, "partly_crystallised": false, "strongest_bragg_peak_of_the_cations": 0.172, "closest_pair_across_without_hydrogen": {"atoms": "S–O", "angstrom": 3.08}, "hydrogens_on_no_anion": 0, "oxygens_with_two_or_more_hydrogens": 0, "silicons_with_under_four_anions": 0, "quench_ps": 13.8, "structure_from_learned_potential": {"lattice_angstrom": [[11.0, 0.0, 0.0], [-5.5, 9.526, 0.0], [0.0, 0.0, 28.323]], "sites_fractional": [["Mo", 0.1731, 0.6825, 0.0504], ["S", 0.8385, 0.3491, 0.9953], ["S", 0.8388, 0.3491, 0.1047], ["Mo", 0.3392, 0.0154, 0.0509], ["S", 0.0062, 0.6826, 0.9957], ["S", 0.0069, 0.6835, 0.1054], ["Mo", 0.1714, 0.1816, 0.0506], ["S", 0.8387, 0.848, 0.9958], ["S", 0.8394, 0.8501, 0.1054], ["Mo", 0.339, 0.5159, 0.0508], ["S", 0.0052, 0.1815, 0.9953], ["S", 0.0035, 0.1818, 0.1047], ["Mo", 0.5061, 0.8488, 0.0505], ["S", 0.1732, 0.5159, 0.9956], ["S", 0.1716, 0.5152, 0.1052], ["Mo", 0.5057, 0.3486, 0.0513], ["S", 0.1733, 0.0157, 0.9959], ["S", 0.1725, 0.016, 0.1056], ["Mo", 0.6723, 0.682, 0.0511], ["S", 0.339, 0.3491, 0.9964], ["S", 0.3381, 0.3489, 0.1056], ["Mo", 0.8381, 0.0151, 0.0501], ["S", 0.506, 0.6817, 0.996], ["S", 0.5053, 0.6826, 0.1057], ["Mo", 0.6718, 0.1814, 0.0504], ["S", 0.3399, 0.8498, 0.9957], ["S", 0.3398, 0.8491, 0.1054], ["Mo", 0.84, 0.516, 0.0508], ["S", 0.5046, 0.1821, 0.9961], ["S", 0.506, 0.1818, 0.1058], ["Mo", 0.0063, 0.8493, 0.0506], ["S", 0.6738, 0.5159, 0.9969], ["S", 0.673, 0.5157, 0.1061], ["Mo", 0.0053, 0.3487, 0.0501], ["S", 0.6719, 0.015, 0.9954], ["S", 0.6724, 0.0155, 0.1053], ["Zr", 0.0341, 0.9032, 0.3168], ["O", 0.6194, 0.2483, 0.8868], ["O", 0.7029, 0.1062, 0.7203], ["O", 0.0011, 0.3756, 0.364], ["O", 0.865, 0.1442, 0.3142], ["O", 0.2314, 0.201, 0.6717], ["O", 0.6098, 0.531, 0.3182], ["O", 0.9115, 0.7093, 0.8329], ["O", 0.6216, 0.926, 0.3364], ["O", 0.8056, 0.4299, 0.4088], ["O", 0.4929, 0.3857, 0.7012], ["O", 0.0546, 0.5379, 0.6344], ["O", 0.377, 0.3041, 0.5514], ["O", 0.6988, 0.0826, 0.4744], ["O", 0.8164, 0.0371, 0.4009], ["Si", 0.0316, 0.0172, 0.8327], ["O", 0.3944, 0.4888, 0.4812], ["O", 0.5923, 0.8346, 0.6494], ["Si", 0.7518, 0.2423, 0.7532], ["O", 0.0939, 0.5992, 0.4208], ["Si", 0.3003, 0.0314, 0.7858], ["O", 0.6653, 0.337, 0.245], ["Zr", 0.7167, 0.2944, 0.4606], ["O", 0.6291, 0.4076, 0.5767], ["Si", 0.5764, 0.5758, 0.3684], ["Si", 0.173, 0.9181, 0.4913], ["Si", 0.9829, 0.2998, 0.5101], ["O", 0.9667, 0.3401, 0.4553], ["O", 0.4068, 0.1122, 0.5967], ["Zr", 0.8697, 0.6235, 0.4245], ["Zr", 0.5203, 0.3524, 0.2831], ["Si", 0.5666, 0.2434, 0.8333], ["O", 0.0447, 0.5811, 0.7736], ["O", 0.1253, 0.0918, 0.2857], ["O", 0.1259, 0.0274, 0.5092], ["Si", 0.0257, 0.0563, 0.5426], ["O", 0.1076, 0.1863, 0.8273], ["O", 0.2147, 0.9797, 0.3605], ["Si", 0.17, 0.5087, 0.6586], ["Si", 0.0596, 0.4458, 0.7635], ["O", 0.2599, 0.2334, 0.4348], ["Si", 0.791, 0.0007, 0.3443], ["O", 0.045, 0.7801, 0.4662], ["O", 0.5894, 0.3984, 0.8174], ["O", 0.0371, 0.9912, 0.8889], ["O", 0.2533, 0.8955, 0.5359], ["Zr", 0.664, 0.0879, 0.5484], ["O", 0.109, 0.1437, 0.5888], ["O", 0.2751, 0.3122, 0.756], ["Si", 0.2293, 0.3382, 0.807], ["O", 0.8179, 0.2418, 0.2021], ["O", 0.1661, 0.7133, 0.8763], ["O", 0.2852, 0.9751, 0.4474], ["O", 0.8913, 0.9074, 0.5584], ["O", 0.7523, 0.6757, 0.7574], ["O", 0.5538, 0.8547, 0.4254], ["Si", 0.3297, 0.4018, 0.4326], ["O", 0.4969, 0.6643, 0.3608], ["Si", 0.1132, 0.209, 0.6404], ["O", 0.8911, 0.6228, 0.5646], ["Si", 0.309, 0.9399, 0.5902], ["Si", 0.4445, 0.7528, 0.6207], ["Zr", 0.3653, 0.1594, 0.3968], ["O", 0.2881, 0.8808, 0.7832], ["Zr", 0.9925, 0.6736, 0.6237], ["O", 0.7465, 0.4885, 0.4903], ["O", 0.9952, 0.739, 0.3695], ["O", 0.839, 0.2846, 0.5322], ["O", 0.6429, 0.655, 0.8392], ["O", 0.9583, 0.1229, 0.6631], ["Zr", 0.1908, 0.8075, 0.3985], ["O", 0.1257, 0.3345, 0.2913], ["O", 0.681, 0.6584, 0.5383], ["Si", 0.8207, 0.3669, 0.2341], ["O", 0.3992, 0.1318, 0.828], ["O", 0.133, 0.9709, 0.8031], ["O", 0.8567, 0.9039, 0.3308], ["Si", 0.4885, 0.2542, 0.5625], ["Si", 0.9782, 0.31, 0.3124], ["O", 0.342, 0.1211, 0.7374], ["Si", 0.7101, 0.9613, 0.4445], ["O", 0.0929, 0.2212, 0.2103], ["O", 0.7634, 0.8711, 0.4755], ["Si", 0.0729, 0.4455, 0.413], ["O", 0.651, 0.1959, 0.7991], ["O", 0.8343, 0.6251, 0.6657], ["O", 0.1641, 0.4397, 0.8025], ["O", 0.5581, 0.1919, 0.5245], ["O", 0.9152, 0.3871, 0.2806], ["Si", 0.7936, 0.7388, 0.8103], ["O", 0.1244, 0.4537, 0.7117], ["O", 0.746, 0.3707, 0.7277], ["Si", 0.3401, 0.2578, 0.7154], ["Si", 0.5358, 0.489, 0.8486], ["O", 0.3443, 0.3242, 0.2533], ["O", 0.4176, 0.8793, 0.5989], ["O", 0.9676, 0.1449, 0.5141], ["Si", 0.7346, 0.5422, 0.5429], ["O", 0.6498, 0.8967, 0.5504], ["O", 0.9129, 0.3002, 0.7689], ["O", 0.1333, 0.4108, 0.5312], ["O", 0.0176, 0.7869, 0.2638], ["O", 0.4246, 0.6382, 0.5806], ["O", 0.5435, 0.2033, 0.4268], ["O", 0.5448, 0.4555, 0.9042], ["O", 0.7209, 0.131, 0.6147], ["O", 0.2208, 0.449, 0.4146], ["O", 0.319, 0.6544, 0.6581], ["O", 0.7121, 0.6464, 0.4026], ["O", 0.1709, 0.8622, 0.623], ["Si", 0.5003, 0.8103, 0.371], ["O", 0.3692, 0.4263, 0.8391], ["Si", 0.7391, 0.8263, 0.531], ["O", 0.4552, 0.4316, 0.3949], ["Zr", 0.1035, 0.7424, 0.816], ["O", 0.4512, 0.221, 0.3331], ["Zr", 0.698, 0.5145, 0.7144], ["Si", 0.1759, 0.2409, 0.261], ["O", 0.8992, 0.5205, 0.2068], ["O", 0.3503, 0.8007, 0.367], ["O", 0.1769, 0.38, 0.6304], ["O", 0.8717, 0.914, 0.8125], ["Zr", 0.7469, 0.0312, 0.6648], ["Zr", 0.3291, 0.4572, 0.5462], ["H", 0.9682, 0.6949, 0.2497], ["H", 0.897, 0.2267, 0.2055], ["H", 0.0961, 0.1559, 0.1886], ["H", 0.9925, 0.5496, 0.1959], ["H", 0.4593, 0.4207, 0.9222], ["H", 0.2536, 0.7295, 0.8891], ["H", 0.6061, 0.3117, 0.9069], ["H", 0.9805, 0.8962, 0.8999]]}, "structure_after_r2scan": {"lattice_angstrom": [[11.0, 0.0, 0.0], [-5.5, 9.526, 0.0], [0.0, 0.0, 28.323]], "sites_fractional": [["Mo", 0.192, 0.7553, 0.0498], ["S", 0.8579, 0.4215, 0.9944], ["S", 0.8591, 0.422, 0.1043], ["Mo", 0.3584, 0.088, 0.0507], ["S", 0.0253, 0.7556, 0.9947], ["S", 0.0255, 0.7548, 0.1051], ["Mo", 0.1915, 0.2547, 0.0502], ["S", 0.8582, 0.921, 0.9951], ["S", 0.8591, 0.9226, 0.1054], ["Mo", 0.3588, 0.5886, 0.0502], ["S", 0.0253, 0.2543, 0.9945], ["S", 0.0245, 0.2557, 0.1047], ["Mo", 0.5252, 0.9216, 0.0499], ["S", 0.1929, 0.589, 0.9947], ["S", 0.191, 0.588, 0.1049], ["Mo", 0.526, 0.4221, 0.0506], ["S", 0.1926, 0.0886, 0.9953], ["S", 0.1913, 0.0883, 0.1056], ["Mo", 0.6921, 0.7552, 0.0506], ["S", 0.3589, 0.4216, 0.9955], ["S", 0.3583, 0.4217, 0.1055], ["Mo", 0.8582, 0.0883, 0.0498], ["S", 0.5258, 0.7548, 0.995], ["S", 0.5249, 0.7552, 0.1054], ["Mo", 0.6922, 0.2545, 0.05], ["S", 0.3586, 0.9225, 0.9948], ["S", 0.3584, 0.9208, 0.1053], ["Mo", 0.8589, 0.5886, 0.0499], ["S", 0.5247, 0.2544, 0.996], ["S", 0.5263, 0.255, 0.1057], ["Mo", 0.0254, 0.9219, 0.0502], ["S", 0.6925, 0.5896, 0.9956], ["S", 0.6931, 0.5886, 0.1057], ["Mo", 0.0251, 0.4216, 0.0494], ["S", 0.6917, 0.088, 0.9946], ["S", 0.6913, 0.0874, 0.105], ["Zr", 0.0243, 0.8838, 0.3189], ["O", 0.6121, 0.2165, 0.8862], ["O", 0.6987, 0.0906, 0.7184], ["O", 0.9864, 0.3511, 0.3639], ["O", 0.8502, 0.12, 0.3143], ["O", 0.229, 0.1879, 0.6709], ["O", 0.5965, 0.5069, 0.3185], ["O", 0.9164, 0.6875, 0.8312], ["O", 0.6092, 0.9013, 0.3376], ["O", 0.7944, 0.4069, 0.4095], ["O", 0.4904, 0.3681, 0.7015], ["O", 0.045, 0.5141, 0.6375], ["O", 0.3713, 0.2888, 0.553], ["O", 0.686, 0.0578, 0.4757], ["O", 0.8053, 0.0166, 0.4017], ["Si", 0.0392, 0.9962, 0.8341], ["O", 0.3781, 0.4608, 0.4812], ["O", 0.5882, 0.8176, 0.6481], ["Si", 0.7547, 0.227, 0.7519], ["O", 0.08, 0.575, 0.421], ["Si", 0.3015, 0.0114, 0.7822], ["O", 0.655, 0.3236, 0.2429], ["Zr", 0.7062, 0.2718, 0.4611], ["O", 0.6238, 0.3882, 0.5777], ["Si", 0.5636, 0.5499, 0.3693], ["Si", 0.1651, 0.8973, 0.4916], ["Si", 0.971, 0.2781, 0.5103], ["O", 0.9535, 0.3168, 0.4554], ["O", 0.3992, 0.0942, 0.5972], ["Zr", 0.8596, 0.6005, 0.4251], ["Zr", 0.5071, 0.3313, 0.282], ["Si", 0.5684, 0.223, 0.8326], ["O", 0.0504, 0.5609, 0.7717], ["O", 0.1168, 0.0775, 0.2921], ["O", 0.1211, 0.0097, 0.5089], ["Si", 0.0208, 0.0387, 0.5421], ["O", 0.1137, 0.166, 0.8311], ["O", 0.208, 0.9562, 0.3614], ["Si", 0.1697, 0.4929, 0.6581], ["Si", 0.0653, 0.4249, 0.7623], ["O", 0.245, 0.206, 0.4341], ["Si", 0.7789, 0.978, 0.3451], ["O", 0.0363, 0.7585, 0.4674], ["O", 0.5949, 0.3807, 0.8183], ["O", 0.0536, 0.9641, 0.889], ["O", 0.2434, 0.8745, 0.5369], ["Zr", 0.648, 0.0628, 0.5491], ["O", 0.106, 0.1287, 0.5877], ["O", 0.2719, 0.2825, 0.7577], ["Si", 0.232, 0.3162, 0.8085], ["O", 0.8272, 0.2574, 0.196], ["O", 0.1709, 0.6939, 0.8744], ["O", 0.2778, 0.9524, 0.4481], ["O", 0.8888, 0.8892, 0.5587], ["O", 0.7511, 0.6591, 0.7586], ["O", 0.544, 0.8293, 0.4266], ["Si", 0.3142, 0.3744, 0.4325], ["O", 0.4836, 0.6381, 0.3622], ["Si", 0.112, 0.1961, 0.6391], ["O", 0.8863, 0.6012, 0.5658], ["Si", 0.3034, 0.9222, 0.5904], ["Si", 0.4419, 0.7383, 0.6187], ["Zr", 0.3566, 0.1384, 0.3959], ["O", 0.2894, 0.8606, 0.7799], ["Zr", 0.9885, 0.6538, 0.6248], ["O", 0.7393, 0.4679, 0.4912], ["O", 0.9851, 0.7194, 0.3711], ["O", 0.8261, 0.2594, 0.5326], ["O", 0.6491, 0.6361, 0.8416], ["O", 0.9564, 0.1138, 0.6613], ["Zr", 0.1818, 0.7851, 0.3996], ["O", 0.1078, 0.3144, 0.2892], ["O", 0.6777, 0.6398, 0.5397], ["Si", 0.8146, 0.3626, 0.2338], ["O", 0.4021, 0.1144, 0.8234], ["O", 0.1357, 0.9526, 0.8005], ["O", 0.8442, 0.8801, 0.3327], ["Si", 0.4816, 0.2367, 0.5631], ["Si", 0.9611, 0.2865, 0.312], ["O", 0.3407, 0.098, 0.733], ["Si", 0.7001, 0.9386, 0.4454], ["O", 0.074, 0.1823, 0.2118], ["O", 0.7565, 0.8507, 0.4763], ["Si", 0.0591, 0.4212, 0.4127], ["O", 0.6602, 0.1823, 0.7992], ["O", 0.8313, 0.6112, 0.6666], ["O", 0.1636, 0.4149, 0.8029], ["O", 0.5475, 0.1727, 0.5245], ["O", 0.8943, 0.3628, 0.2818], ["Si", 0.7976, 0.7202, 0.8117], ["O", 0.1382, 0.4364, 0.7116], ["O", 0.7481, 0.3567, 0.7275], ["Si", 0.3376, 0.2377, 0.7147], ["Si", 0.5403, 0.4694, 0.8499], ["O", 0.3291, 0.3033, 0.2537], ["O", 0.4183, 0.8672, 0.5964], ["O", 0.9609, 0.1252, 0.5135], ["Si", 0.7294, 0.5223, 0.544], ["O", 0.6474, 0.8783, 0.5521], ["O", 0.9168, 0.2803, 0.7647], ["O", 0.1206, 0.3915, 0.5316], ["O", 0.0121, 0.7742, 0.265], ["O", 0.4201, 0.6229, 0.5787], ["O", 0.5333, 0.1812, 0.4271], ["O", 0.5458, 0.4291, 0.9047], ["O", 0.7119, 0.114, 0.6144], ["O", 0.2063, 0.423, 0.4144], ["O", 0.3141, 0.6425, 0.6556], ["O", 0.6992, 0.6201, 0.4035], ["O", 0.1693, 0.8419, 0.6249], ["Si", 0.4891, 0.7849, 0.3723], ["O", 0.3754, 0.4111, 0.8383], ["Si", 0.7355, 0.8075, 0.532], ["O", 0.4415, 0.4048, 0.3953], ["Zr", 0.1093, 0.7222, 0.8143], ["O", 0.4423, 0.1998, 0.3323], ["Zr", 0.6953, 0.4975, 0.7154], ["Si", 0.1605, 0.2175, 0.2622], ["O", 0.8948, 0.5248, 0.213], ["O", 0.3389, 0.775, 0.3683], ["O", 0.1789, 0.3678, 0.6279], ["O", 0.8769, 0.8948, 0.8154], ["Zr", 0.7437, 0.0152, 0.6633], ["Zr", 0.3172, 0.4374, 0.5467], ["H", 0.9621, 0.6845, 0.2487], ["H", 0.8951, 0.2277, 0.202], ["H", 0.0828, 0.118, 0.191], ["H", 0.9783, 0.5501, 0.195], ["H", 0.4736, 0.4233, 0.9256], ["H", 0.2411, 0.6897, 0.8932], ["H", 0.5906, 0.2684, 0.909], ["H", 0.0019, 0.8684, 0.8998]]}, "definitions": "The barrier for holes is the channel's valence edge less the insulator's, and that for electrons is the insulator's conduction edge less the channel's. By our own rule, the glass's valence edge passes over one filled level for every 20 anions, which in oxides usually puts it 0.2 to 0.7 eV under the highest, and with nitrogen can put it further. Its conduction edge passes over up to as many empty levels that are spread over fewer than ten atoms.", "run_times": ["r²SCAN and HSE06 on the channel in our DFT code, 2 runs (3 to 12 atoms): 8 to 30 s each on 16 vCPUs (AMD EPYC, Intel Xeon).", "melt, quench and vibrations of the glass with PET-MAD, 6 runs (111 atoms): 1,100 to 2,789 s each on 4 vCPUs (AMD EPYC, Intel Xeon).", "r²SCAN relaxation of the glass in our DFT code, 6 runs (111 atoms): 137 to 367 s each on 16 vCPUs (AMD EPYC, Intel Xeon).", "levels of the glass in our DFT code, once with HSE06 and twice with dielectric-dependent PBE0, 6 runs (111 atoms): 236 to 490 s each on 16 vCPUs (AMD EPYC, Intel Xeon).", "melt and quench of the film with PET-MAD, 16 runs (132 atoms): 725 to 1,643 s each on 4 vCPUs (AMD EPYC, Intel Xeon).", "relaxation of the sheet on the film with PET-MAD and D3, 16 runs (168 atoms): 582 to 965 s each on 4 vCPUs (AMD EPYC).", "r²SCAN+rVV10 relaxation of the stack in our DFT code, 16 runs (168 atoms): 53 to 144 s each on 16 vCPUs (AMD EPYC, Intel Xeon)."]}